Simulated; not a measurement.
{"formula": "In2Se2S", "space_group": "C2/m", "property": "point defect", "of": {"defect": "N on S's site"}, "method": {"name": "r²SCAN+rVV10 supercell at one k-point, searched from several starting structures in PBEsol, corrected for its size, and set against HSE06's band edges", "program": "VASP 6.6.1, with our DFT code for the band edges and the permittivity, and pydefect 0.10.1 for the correction", "known_error": "Twenty-four acceptors' levels were 0.26 eV from measured ones on average, and mostly too deep; formation energies were 0.5 eV off for Schottky and Frenkel pairs, nearly all in halides, and a like calculation of neutral oxygen vacancies was 0.8 eV off."}, "notes": ["Charges from +3 to −1 were calculated, in a supercell of 50 atoms whose images lie 10.4 Å apart. There, at one mean-value k-point, away from Γ, VASP relaxed 18 defect structures with PBEsol, and then, with r²SCAN+rVV10, the best at each charge that the defect held. A relaxation stops, often at its first step in the second functional, once it is predicted to gain under 4 meV more in the first or 8 meV in the second, and that gain is counted. One that runs out of steps may have up to 50 meV left. The size correction (after Kumagai and Oba) uses a static permittivity of 8.2 to 15.2 by axis.", "The remaining notes are on the crystal's structure and ground state.", "The gap in r²SCAN+rVV10 is typically 20 to 30% too narrow, by our tests."], "caution": "Some of these results are doubtful; see the notes after them.", "structure": {"cell": {"a": 20.118, "b": 3.967, "c": 6.797, "beta": 88.14}, "sites": [["In", "4i", 0.1189, 0, 0.4444], ["In", "4i", 0.3357, 0, -0.0011], ["Se", "4i", 0.1009, 0, 0.8141], ["Se", "4i", 0.4396, 0, 0.7226], ["S", "4i", 0.2209, 0, 0.2099]], "relaxed_in": "r²SCAN+rVV10", "starting_structure": "a calculated one from the Alexandria database"}, "values": {"stable_charges": null, "transition_levels": null, "formation_energy_with_fermi_level_at_valence_band_top_eV": null, "formation_energy_with_fermi_level_in_mid_gap_eV": null}, "ground_state": {"method": "r²SCAN+rVV10", "program": "our DFT code", "energy_above_hull_meV_per_atom": 45, "magnetic_order": "none"}, "notes_on_the_results": {"notes": ["The band edges are HSE06's, by our DFT code, 2.0 eV apart. Aligned by the mean electrostatic potential, HSE06's valence-band top lies 0.28 eV below r²SCAN+rVV10's, and its conduction-band bottom 0.16 eV above r²SCAN+rVV10's, whose gap is 1.55 eV with the supercell's settings. Unless it is said below, a deep level stays put while those edges move, so its depth changes by that edge's shift.", "The defect's levels aren't settled, since at a charge of +3 and −1 the whole cell rearranged. Started from the same rearrangement, the perfect supercell falls by 0.74 eV in PBEsol, so at the search's rough settings the crystal itself isn't stable.", "The study goes on without counting those runs of the defect, so none of the numbers below is settled. As the Fermi level rises through the gap, the defect's charge goes from +3 to 0, then −1. (+3/0) lies 0.47 eV above the valence-band top and 1.53 eV below the conduction-band bottom. It takes more than one electron at once (negative U), and there the charge +2 lies at most 0.94 eV higher (as 0 with free holes) and +1 lies 0.46 eV higher. (0/−1) lies 0.71 eV above the valence-band top and 1.28 eV below the conduction-band bottom: its hole traps itself on a pair of Se that were 4.05 Å apart. That comes from the closed shell's own orbital, counted from the band edge, which avoids the self-interaction that spreads such a carrier. This level moves with that edge, so HSE06's shift is no part of its depth.", "At a charge of −1, it has 4 In at 2.17 to 2.30 Å, where S had 4 In at 2.56 to 2.71 Å, and lies 0.5 Å off the site. At a charge of +3, it has 2 S at 1.74 Å and 1 In at 2.20 Å, where S had 4 In at 2.56 to 2.71 Å (of which 3 In are now 3.21 to 5.41 Å away), and lies 2.5 Å off the site, and one S atom has moved 0.9 Å off its site. At a charge of 0 the defect has the trapped hole. It is shared by two Se, which close from 4.05 to 3.19 Å and hold 49% and 24% of its orbital.", "Formation energy, not settled: 2.62 eV with the Fermi level in mid-gap (1.51 eV at the valence-band top and 1.62 eV at the conduction-band bottom), under the conditions of growth that favour the defect most, with chemical potentials, counted from the elements at 0 K, of −1.03 eV for N and −0.92 eV for S, in equilibrium with N₂ gas at 1000 K and 1 bar, solid In₂S₃ from the Materials Project, solid In₂Se₃ (structure by analogy) and solid InSe from the Materials Project. These energies put the crystal 45 meV per atom above its competing phases of other formulas, so it is taken as level with them, which narrows the chemical potentials' range or fixes them.", "At a charge of 0 the defect can capture an electron from the conduction-band bottom, which frees 1.28 eV. Its luminescence isn't settled, since its levels aren't, so these numbers are only for information. The atoms then move, by 9.5 amu^½ Å in mass-weighted distance, and give 0.61 eV to phonons, so the emission peaks at 0.68 eV. Of that relaxation, 0.12 eV is the correction for the cell's size, mostly for the ions' polarisation beyond it. The motion and its forces are only those within the cell. By the forces that set off that motion, the phonons' mean energy is 19 meV, and so the Huang–Rhys factor is 32. That makes the band 0.25 eV wide at half its height in the cold, and 0.43 eV at 300 K. The two states' parabolas cross 0.19 eV up, which is the classical barrier to capture without light. Any error in HSE06's gap passes into these energies.", "At a charge of +3 and −1 at least one starting structure didn't settle, or rearranged the whole cell, and is left out.", "These further numbers aren't settled. States at a charge of +3 and −1 aren't counted, since the whole cell rearranged. If they are counted, then by r²SCAN+rVV10's own states, at +3, +2, +1, 0 and −1, without the trapped one, (+3/−1) lies 0.62 eV above the valence-band top, and the uncounted state at a charge of −1 misses being stable by 0.10 eV. A rearranged cell's energy may include the 0.74 eV that the perfect supercell gains too.", "At a charge of +3 it has moved so far that it is really an interstitial beside a vacancy. Only the nearest neighbours are listed, so longer bonds may be left out.", "The remaining notes are on the crystal's structure and ground state.", "The crystal's relaxation moved far from the starting structure."]}, "run_times": {"this_property": ["Our DFT code, r²SCAN single point, 2 runs (10 atoms): 8 s (36 k-points) and 16 s (144 k-points) on 4 vCPUs (AMD EPYC).", "Our DFT code, r²SCAN single point with band energies (10 atoms, 36 k-points, bands at 99 k-points): 9 s on 16 vCPUs (AMD EPYC).", "Our DFT code, r²SCAN single point with band energies, 2 runs (10 atoms, 36 k-points): 8 s (bands at 15 k-points) and 17 s (bands at 59 k-points) on 4 vCPUs (AMD EPYC).", "Our DFT code, HSE06 single point with band energies (10 atoms, 36 k-points, bands at 6 k-points): 94 s on 16 vCPUs (Intel Xeon).", "Our DFT code, r²SCAN single point with band energies (10 atoms, 100 k-points, bands at 4 k-points): 13 s on 4 vCPUs (Intel Xeon).", "Our DFT code, r²SCAN DFPT Γ-point phonons, permittivity and Born charges with their ground state (10 atoms, 60 k-points, 240-point k-mesh for the density and further k-points of its own for the field's response): 96 s on 16 vCPUs (Intel Xeon).", "pydefect, finite-size charge corrections, 30 runs: 1 to 5 s each on 4 vCPUs (AMD EPYC), summing to 79 s.", "Its runs, timed or not, include those on the perfect crystal, and any on an element, but not those behind its hull of competing phases."]}}